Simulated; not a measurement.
{"formula": "NaEuS2", "space_group": "R-3m", "property": "optical response and colour of a metal", "method": {"name": "r²SCAN", "program": "dft", "known_error": "In our tests on 21 metals, its reflectance near 633 nm missed the measured one by 4 percentage points in the median, but by 19 to 28 in copper, TiN and AuAl₂, and in an earlier test by 38 in VN."}, "notes": ["The spectrum is that of independent particles, without local fields or spin–orbit coupling. The free electrons' damping isn't calculated, but taken as 0.1 eV. The transitions between bands are smeared by 0.1 eV, and their lifetimes, which would smooth peaks and dips, are left out.", "A reflectance is a flat surface's at normal incidence, and the colour is that of its mirror reflection in daylight. They and ε are means over polarisations. The film is free-standing and has that mean ε, and the sunlight is AM1.5G. The sphere is far smaller than the wavelength, and a value for a range is a mean over photon energy. The dip is the lowest clear local minimum from 390 to 750 nm, and its place is only rough.", "These are the figures of the magnetic order that is given, and can change much with that order. The plasma energy and colour can be far off if the moments are false. r²SCAN misplaces the f levels of Eu, so the transitions from or to them are unreliable.", "The lowest plasmon is taken as the first energy at which ε₁ rises through zero with an ε₂ under 2, or under 5 if that zero is sharp. The strongest peak of energy loss can lie far higher. Over 8 eV ε₁ often grazes zero, so the plasmon can be many eV wide, and another zero could have counted. Its energy hasn't been tested against measurement.", "The remaining notes are on the crystal's structure and ground state.", "r²SCAN can make the volume of a compound of divalent Eu 5% too small. It also binds trivalent Eu too weakly, by about 0.6 eV for each Eu atom beyond its usual error, in our test against measurement.", "r²SCAN can choose the wrong magnetic order in a metal."], "caution": "The crystal's structure or ground state is in some doubt; see the notes after the results.", "structure": {"cell": {"a": 4.108, "c": 19.548}, "sites": [["Na", "3a", 0, 0, 0], ["Eu", "3b", 0, 0, 0.5], ["S", "6c", 0, 0, 0.2437]], "relaxed_in": "r²SCAN", "starting_structure": "a calculated one from the Materials Project"}, "values": {"unscreened_plasma_energy_of_free_electrons_eV": 1.45, "least_unscreened_plasma_energy_over_polarisations_eV": 0.75, "polarisation_of_plasmon_and_onset": "across c", "lowest_plasmon_eV": 14.66, "interband_onset_eV": null, "reflectance_percent": {"450 nm": 13, "550 nm": 10, "633 nm": 14, "650 nm": 15}, "permittivity_at_633_nm": {"ε1": 3.3, "ε2": 2.5}, "dip_in_reflectance": {"wavelength_nm": 560, "reflectance_percent": 9}, "interband_ε2": {"0.5 eV": 4.0, "0.75 eV": 3.8, "1 eV": 3.1, "1.25 eV": 3.9, "1.5 eV": 2.3, "2 eV": 2.4, "3 eV": 0.59, "5 eV": 4.1}, "colour_CIELAB": {"L*": 40, "a*": 5, "b*": -5, "C*": 7}, "sunlight_absorbed_by_an_opaque_piece_percent": 83, "daylight_through_a_10_nm_film_percent": 85, "width_of_hyperbolic_range_eV": 0.14, "absorption_of_a_small_sphere_in_water_um2_per_um3": {"400 to 700 nm": 6.3, "700 to 1350 nm": 7.6}, "mean_interband_ε2_from_800_to_2500_nm": 3.5}, "ground_state": {"method": "r²SCAN", "program": "dft", "energy_above_hull_meV_per_atom": 38, "magnetic_order": "ferromagnetic", "kind_of_order_is_decided_in_this_method": false}, "notes_on_the_results": {"notes": ["The free electrons' plasma energy is 1.45 eV (1.7 across c and 0.7 along c). The plasmon is given for light polarised across c, where the crystal conducts best. That polarisation's ε₁ first rises through zero at 0.75 eV, but with an ε₂ of 4.7 that is too damped to count as a plasmon. With such a loss a zero counts only if its width is under a fifth of its energy, and this one's width is 0.55 eV. The lowest zero that is sharp, or has little loss, is the plasmon at 14.66 eV.", "Up to 8 eV, the mean ε₂ of the transitions between bands has local peaks of 1.5 at 2.5 eV, 2.6 at 3.7 eV and 7.4 at 7.6 eV. For light polarised across c, the ε₂ of the transitions between bands is already over 1 at 0.3 eV, the lowest energy that is looked at, so no onset is given. But it falls under 1 higher up. Counting only energies below 5 eV, it stays there longest from 2.24 eV, and that stretch ends at 3.26 eV. A clear window, in which it stays under 1 just above the plasmon, is looked for only where the plasmon lies under 5 eV.", "At 633 nm, depending on the polarisation, it reflects 12% across c and 18% along c, a contrast of 6 points.", "Between 0.5 and 5 eV, a small sphere of it in water absorbs with its most prominent peak at 2.04 eV, where its cross-section for each volume is 11 μm² per μm³ and ε is 2.8 + 2.2i for the polarisation that absorbs most. By 5 eV that cross-section has risen further, to 25. The sphere's plasmon needs ε₁ near −3.5 and a small ε₂.", "From 0.3 eV, the lowest energy that is looked at, to 0.44 eV the crystal is hyperbolic: ε₁ is negative for one polarisation and positive for another, and in both larger in size than ε₂. The loss matters least at 0.40 eV, where ε is −12 + 9.2i across c and 5.3 + 1.9i along c. Its upper end is set by the negative ε₁, and just beyond it ε is −6.9 + 7.2i across c.", "The remaining notes are on the crystal's structure and ground state.", "Learned potentials relaxed some other structures of this formula and put them higher, and DFT didn't calculate them, so one may still be lower.", "Its Eu has a moment of about 6 μB, which marks it as trivalent, or nearly so. The real trivalent ion has no moment in its ground state, since its orbital moment, which is left out here, cancels its spin. r²SCAN also puts its one empty majority-spin 4f level at or just above the Fermi level, which closes any real gap or makes it far too narrow.", "The magnetic order is undecided, since the lowest states are too close to rank with confidence.", "r²SCAN puts europium's filled 4f states too high, which often closes a gap, and then makes its magnetic order unreliable. In that functional the crystal's electrons nearly fill whole bands, so the real one may well be a semiconductor."]}, "run_times": {"this_property": ["r²SCAN single point with independent-particle optics (4 atoms, 2,704 k-points, 40 empty bands, spin-polarised): 2.8 min on 16 vCPUs (AMD EPYC)."]}}